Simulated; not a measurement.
{"material": "amorphous SiO₂/largely crystalline HfO₂ with an oxide layer of 50% B and 50% Y", "family": "dipole layers between amorphous silica and largely crystalline hafnia", "design": {"dopant": "B", "codopant": "Y", "share": 50}, "added_cations_1e14_per_cm2": {"B": 3.63, "Y": 3.63}, "method": "Learned potentials made this structure. NEP89 quenched the two films, and PET-MAD relaxed them, and then, with every mass set to 25 u, melted the middle of the stack at 5000 K, held it at 3200 K for 4.5 ps, cooled it to 1400 K in 9 ps and then to 100 K, and relaxed it. r²SCAN at 500 eV (PAW, Γ point, dipole correction) then relaxed it for up to 12 steps, towards 0.12 eV/Å. Atoms tagged 0 stayed where the potentials put them, and those tagged 2 moved as one body. The undoped stacks' and crystalline oxides' values were calculated beforehand in the DFT code, with the same PAW files. A threshold shift is the vacuum step of a blank, which is the same stack with a layer of HfO₂, less this stack's.", "check_against_measurements": "This method missed its check: for six elements, differences between mean shifts were 0.32 V off, where 0.25 was allowed and predicting no change gives 0.44. That supports a large change's direction, and not its size. The other quantities are unchecked. No measured shift was compared for B. Measured with Y alone, in other stacks: −0.14 V for 0.1 nm of its oxide, and −0.22 V for 0.7 nm (Zheng et al., IEEE Transactions on Electron Devices, 2022).", "limits": "There is no silicon channel, gate metal or fixed charge, and the layer was put at the interface by hand. The potentials have no explicit long-range electrostatics. PET-MAD's energies favour large dipoles more than r²SCAN's do, so it probably exaggerates differences between layers. The slab's free faces can set its gap. The melt's height is fixed by an assumed volume for each oxide, which the added thickness mostly repeats.", "note": "This is one small glass. Its step scatters from glass to glass by 0.6 to 1.2 V, depending on the layer, so only the mean of many is a prediction. A state's shares are as the DFT code divides it among the atoms, and another division would give other shares.", "zero_of_the_shifts": "The blank only adds HfO₂ to HfO₂, which should shift nothing, yet its vacuum step lies 0.26 ± 0.05 V from that of the stack with no layer, for an unknown cause. So the zero of these shifts is unsure by about that much, and those from the blank were mostly more negative than the measured ones. This layer's mean shift is negative from the blank and positive from the stack with no layer, so the calculation doesn't show which way it moves a threshold.", "threshold_shift_of_all_cells_V": {"mean": -0.194, "standard_error": 0.08, "cells": 128, "mean_from_the_stack_with_no_layer": 0.071}, "r2SCAN": {"vacuum_step_hafnia_less_silica_eV": -1.196, "slab_gap_eV": 4.265, "highest_filled_state_shares": {"O": 0.94, "Si": 0.0, "Hf": 0.01, "B": 0.03, "Y": 0.03}, "lowest_empty_state_shares": {"O": 0.42, "Si": 0.0, "Hf": 0.56, "B": 0.0, "Y": 0.01}, "threshold_shift_V": -0.633, "largest_force_left_eV_per_angstrom": 0.097, "dopants": {"B": {"effective_coordination_number": 2.94, "oxygen_bond_angstrom": 1.372, "share_of_its_oxygens_on_Si": 0.27, "share_of_its_oxygens_on_Hf": 0.55}, "Y": {"effective_coordination_number": 4.47, "oxygen_bond_angstrom": 2.202, "share_of_its_oxygens_on_Si": 0.56, "share_of_its_oxygens_on_Hf": 0.44}}, "Si_O_Si_bridges": 42, "oxygens_on_one_Si": 12, "O_O_bonds": 0}, "structure_from_the_learned_potentials": {"cell_angstrom": [10.5, 10.5, 29.0], "elements": "O O Si O O Si O O O O Si Si O Si O O Si Si Si O Si O O O Si Si O O O O Si Si O O O O Si O O O O O Si O Si Si O Si O O O O Si O O O O O O O O Si O Si Si Si O O Si O O O O O Hf O O O O O O Hf Hf Hf Hf O Hf Hf O O O O O O O Hf O Hf O O O O O O Hf O Hf Hf O O Hf O Hf O O O O O Hf Hf Hf O O Hf O O O Hf O O O Hf Hf O O Hf O O O O Hf Hf O O O O O O B O B Y O Y O O Y O O B Y B O O", "tags": "10011100110111100111001010010100011010000001010000110001011001111111010121122121211112211111222221211221122211222122111111112222111221221211222211111111111111111111", "positions_angstrom": [[9.185, 3.516, 12.111], [4.109, 6.675, 7.422], [1.584, 4.051, 7.946], [7.875, 1.41, 11.36], [6.661, 6.551, 11.175], [9.245, 5.412, 14.666], [2.352, 7.379, 5.669], [8.678, 5.124, 7.563], [1.995, 0.016, 9.478], [8.872, 3.34, 9.645], [1.629, 8.667, 6.39], [7.427, 2.782, 15.245], [1.012, 8.59, 12.542], [1.471, 9.001, 9.496], [4.54, 10.451, 10.266], [1.655, 8.47, 8.016], [7.398, 9.168, 8.479], [2.48, 8.037, 12.038], [7.658, 10.315, 11.412], [1.256, 1.802, 12.437], [3.836, 0.393, 6.247], [2.869, 3.189, 7.478], [2.684, 6.446, 12.463], [0.127, 3.354, 7.781], [3.649, 5.112, 12.304], [7.943, 5.652, 6.199], [7.91, 9.407, 5.379], [10.485, 9.063, 10.15], [6.96, 10.434, 7.558], [2.39, 8.026, 10.418], [5.672, 6.67, 7.842], [6.789, 10.482, 5.938], [5.194, 10.15, 5.697], [3.09, 2.111, 10.224], [3.697, 9.065, 12.418], [5.534, 3.272, 6.604], [10.138, 8.397, 11.606], [0.074, 8.82, 5.902], [6.182, 8.06, 8.538], [6.534, 6.389, 6.511], [7.602, 4.289, 5.326], [2.514, 9.981, 5.996], [3.943, 3.288, 6.248], [2.623, 3.836, 12.178], [9.007, 8.393, 6.104], [4.569, 10.341, 11.883], [3.984, 0.674, 7.853], [2.973, 6.073, 6.416], [8.116, 2.613, 7.229], [3.692, 1.853, 5.494], [0.69, 2.701, 15.861], [1.436, 4.459, 9.552], [9.042, 3.619, 8.077], [3.614, 4.779, 5.594], [7.008, 1.477, 5.293], [4.461, 5.208, 10.939], [8.846, 6.849, 5.552], [8.176, 6.274, 13.897], [8.855, 8.771, 15.957], [8.65, 8.45, 7.703], [5.913, 5.393, 8.81], [3.422, 0.752, 9.372], [0.044, 4.843, 13.873], [8.099, 3.024, 11.036], [2.687, 2.186, 11.826], [6.015, 5.285, 10.456], [9.9, 6.833, 11.463], [6.708, 3.848, 10.914], [7.038, 2.917, 6.063], [7.663, 9.714, 9.941], [1.665, 5.462, 7.168], [3.92, 1.231, 12.478], [0.526, 5.952, 23.7], [6.579, 4.221, 18.055], [2.754, 4.231, 19.59], [8.167, 7.694, 21.692], [5.446, 0.698, 21.887], [8.528, 3.994, 15.245], [8.211, 2.442, 23.646], [3.976, 3.878, 17.847], [0.521, 2.452, 23.705], [2.514, 8.006, 19.645], [0.161, 5.878, 18.246], [2.538, 3.028, 16.459], [0.199, 2.485, 18.227], [0.519, 9.455, 23.707], [6.919, 4.193, 23.273], [5.521, 2.464, 18.278], [9.045, 9.408, 20.073], [6.226, 9.87, 15.882], [5.096, 7.375, 14.125], [9.443, 2.426, 19.997], [8.167, 4.191, 21.688], [8.211, 9.438, 23.652], [5.446, 4.198, 21.883], [1.669, 7.704, 23.278], [0.196, 0.7, 21.889], [8.324, 0.727, 19.564], [2.917, 7.709, 21.691], [5.521, 7.329, 16.472], [4.018, 9.438, 20.06], [8.167, 0.69, 21.693], [5.446, 7.701, 21.885], [9.397, 0.976, 17.773], [7.978, 0.112, 16.325], [0.194, 7.703, 21.891], [4.331, 2.449, 22.172], [6.917, 7.694, 23.276], [6.206, 3.207, 14.282], [1.551, 2.495, 19.788], [1.667, 0.703, 23.281], [8.216, 5.938, 23.646], [9.582, 2.447, 22.175], [1.536, 9.662, 19.457], [5.77, 2.446, 23.7], [2.962, 9.454, 23.651], [3.595, 8.077, 17.864], [2.084, 1.506, 17.623], [7.988, 4.173, 19.535], [8.091, 7.599, 19.642], [5.402, 9.328, 17.588], [6.845, 2.09, 16.596], [9.676, 6.379, 15.977], [2.862, 0.722, 19.476], [2.918, 4.201, 21.687], [2.967, 5.953, 23.642], [2.964, 2.456, 23.649], [9.584, 5.947, 22.174], [9.226, 7.454, 17.91], [7.081, 10.447, 18.199], [4.058, 5.862, 19.991], [9.58, 9.45, 22.178], [6.916, 0.693, 23.278], [1.515, 7.233, 17.38], [5.774, 5.947, 23.697], [4.334, 5.95, 22.169], [9.456, 5.961, 19.986], [0.196, 4.198, 21.889], [1.493, 4.265, 17.803], [6.984, 5.891, 19.879], [1.672, 4.2, 23.276], [4.33, 9.45, 22.176], [5.769, 9.446, 23.704], [2.917, 0.707, 21.694], [6.929, 2.299, 19.68], [6.205, 9.993, 12.201], [8.763, 9.289, 12.177], [3.274, 7.145, 15.681], [4.683, 7.283, 15.38], [4.156, 2.491, 19.99], [4.895, 3.624, 14.302], [10.282, 2.596, 13.891], [3.934, 3.02, 15.047], [0.401, 4.918, 11.376], [6.364, 8.072, 18.803], [9.477, 4.171, 18.101], [5.439, 6.042, 18.326], [8.372, 1.494, 14.742], [1.554, 6.034, 19.69], [9.208, 7.608, 16.52], [6.867, 7.58, 13.0], [2.753, 7.47, 16.895], [4.471, 0.652, 18.033], [4.604, 4.74, 13.547]]}, "structure_after_r2SCAN": {"cell_angstrom": [10.5, 10.5, 29.0], "elements": "O O Si O O Si O O O O Si Si O Si O O Si Si Si O Si O O O Si Si O O O O Si Si O O O O Si O O O O O Si O Si Si O Si O O O O Si O O O O O O O O Si O Si Si Si O O Si O O O O O Hf O O O O O O Hf Hf Hf Hf O Hf Hf O O O O O O O Hf O Hf O O O O O O Hf O Hf Hf O O Hf O Hf O O O O O Hf Hf Hf O O Hf O O O Hf O O O Hf Hf O O Hf O O O O Hf Hf O O O O O O B O B Y O Y O O Y O O B Y B O O", "tags": "10011100110111100111001010010100011010000001010000110001011001111111010121122121211112211111222221211221122211222122111111112222111221221211222211111111111111111111", "positions_angstrom": [[9.267, 3.485, 12.117], [4.109, 6.675, 7.422], [1.584, 4.051, 7.946], [8.016, 1.385, 11.241], [7.073, 6.307, 11.039], [9.787, 5.433, 14.536], [2.352, 7.379, 5.669], [8.678, 5.124, 7.563], [2.236, -0.073, 9.63], [8.945, 3.48, 9.675], [1.629, 8.667, 6.39], [8.094, 2.798, 15.042], [1.208, 8.517, 12.552], [1.648, 8.944, 9.528], [4.79, 10.397, 10.226], [1.655, 8.47, 8.016], [7.398, 9.168, 8.479], [2.689, 7.962, 12.048], [7.823, 10.308, 11.387], [1.587, 1.71, 12.28], [3.836, 0.393, 6.247], [2.869, 3.189, 7.478], [2.999, 6.445, 12.594], [0.127, 3.354, 7.781], [3.94, 5.107, 12.388], [7.943, 5.652, 6.199], [7.91, 9.407, 5.379], [10.664, 9.057, 10.168], [6.96, 10.434, 7.558], [2.505, 7.879, 10.422], [5.672, 6.67, 7.842], [6.789, 10.482, 5.938], [5.194, 10.15, 5.697], [3.39, 2.115, 10.191], [3.867, 9.043, 12.353], [5.534, 3.272, 6.604], [10.325, 8.467, 11.637], [0.074, 8.82, 5.902], [6.182, 8.06, 8.538], [6.534, 6.389, 6.511], [7.602, 4.289, 5.326], [2.514, 9.981, 5.996], [3.943, 3.288, 6.248], [3.038, 3.744, 12.318], [9.007, 8.393, 6.104], [4.809, 10.27, 11.851], [3.984, 0.674, 7.853], [2.973, 6.073, 6.416], [8.116, 2.613, 7.229], [3.692, 1.853, 5.494], [1.495, 2.763, 15.634], [1.478, 4.448, 9.547], [9.042, 3.619, 8.077], [3.614, 4.779, 5.594], [7.008, 1.477, 5.293], [4.625, 5.294, 10.964], [8.846, 6.849, 5.552], [8.525, 6.216, 14.029], [9.715, 8.805, 15.789], [8.65, 8.45, 7.703], [5.913, 5.393, 8.81], [3.624, 0.707, 9.411], [0.441, 4.913, 13.505], [8.172, 3.0, 11.049], [3.038, 2.169, 11.799], [6.141, 5.188, 10.414], [9.826, 6.959, 11.55], [6.714, 3.689, 10.86], [7.038, 2.917, 6.063], [7.786, 9.627, 9.946], [1.665, 5.462, 7.168], [4.233, 1.181, 12.44], [1.434, 5.928, 23.468], [7.445, 4.163, 17.838], [3.624, 4.219, 19.364], [9.074, 7.669, 21.459], [6.353, 0.674, 21.654], [9.24, 3.969, 15.174], [9.118, 2.417, 23.414], [4.818, 3.812, 17.615], [1.428, 2.428, 23.473], [3.362, 8.004, 19.436], [1.02, 5.852, 18.067], [3.353, 2.946, 16.271], [1.025, 2.471, 18.018], [1.426, 9.43, 23.474], [7.826, 4.168, 23.041], [6.369, 2.415, 18.1], [9.889, 9.379, 19.828], [7.034, 9.821, 15.671], [5.671, 7.48, 13.879], [10.33, 2.384, 19.772], [9.074, 4.166, 21.456], [9.118, 9.414, 23.42], [6.353, 4.173, 21.651], [2.576, 7.679, 23.045], [1.103, 0.676, 21.657], [9.178, 0.698, 19.327], [3.824, 7.685, 21.458], [6.143, 7.302, 16.226], [4.909, 9.404, 19.819], [9.074, 0.665, 21.461], [6.353, 7.677, 21.653], [10.197, 1.001, 17.518], [8.754, 0.108, 16.102], [1.101, 7.678, 21.658], [5.238, 2.424, 21.94], [7.824, 7.669, 23.044], [6.91, 3.367, 14.094], [2.438, 2.484, 19.569], [2.574, 0.678, 23.048], [9.123, 5.913, 23.414], [10.489, 2.423, 21.943], [2.381, 9.658, 19.357], [6.677, 2.422, 23.468], [3.869, 9.43, 23.419], [4.296, 8.307, 17.587], [2.845, 1.428, 17.407], [8.843, 4.144, 19.321], [8.934, 7.573, 19.409], [6.196, 9.307, 17.374], [7.526, 2.049, 16.356], [10.481, 6.408, 15.696], [3.708, 0.707, 19.262], [3.825, 4.176, 21.455], [3.874, 5.928, 23.409], [3.872, 2.432, 23.417], [10.491, 5.922, 21.942], [10.046, 7.392, 17.685], [7.882, 10.46, 17.988], [4.945, 5.85, 19.718], [10.487, 9.425, 21.946], [7.823, 0.668, 23.046], [2.275, 7.301, 17.265], [6.681, 5.922, 23.465], [5.241, 5.925, 21.937], [10.322, 5.957, 19.776], [1.103, 4.173, 21.657], [2.343, 4.246, 17.6], [7.84, 5.862, 19.638], [2.579, 4.176, 23.043], [5.237, 9.426, 21.944], [6.676, 9.422, 23.472], [3.824, 0.682, 21.462], [7.809, 2.278, 19.48], [6.419, 9.952, 12.186], [8.993, 9.399, 12.182], [3.89, 7.303, 15.452], [5.293, 7.358, 15.138], [5.035, 2.466, 19.785], [5.556, 3.645, 14.141], [10.884, 2.662, 13.778], [4.709, 2.866, 14.846], [0.21, 4.979, 11.192], [7.23, 8.019, 18.494], [10.325, 4.162, 17.895], [6.316, 5.978, 18.045], [9.033, 1.516, 14.509], [2.423, 5.997, 19.503], [10.043, 7.613, 16.305], [7.451, 7.427, 12.762], [3.456, 7.629, 16.689], [5.283, 0.648, 17.82], [5.088, 4.777, 13.501]]}, "run_times": ["melt and quench of 2 cells with the learned potential PET-MAD, 64 runs (164 atoms): 2,114 to 5,485 s each on 4 vCPUs (AMD EPYC, Intel Xeon).", "r²SCAN relaxation, 128 runs (164 atoms): 118 to 1,173 s each on 16 vCPUs (AMD EPYC, Intel Xeon).", "HSE06 single point, 4 runs (164 atoms): 602 to 1,145 s each on 16 vCPUs (Intel Xeon)."]}